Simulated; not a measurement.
{"material": "I4₁md TaAs(103) on R-3m PtCoO₂(01-12)", "family": "joints between two conductors", "design": {"substrate": "PtCoO2", "film": "TaAs", "fit": 1}, "method": "One abrupt interface between two stoichiometric slabs in vacuum, at 0 K, with the film strained to the substrate. Indices are on the axes of each space group's standard setting. Each crystal was relaxed beforehand in r²SCAN+rVV10 in VASP. The learned potential PET-MAD ranked its faces and endings, and with D3 chose the arrangement, and but for magnetic metals and some other magnets set the film's thinning and inner displacements and each slab's far face, which DFT holds as they are. r²SCAN+rVV10 in our DFT code (PAW, 480 eV, dipole correction) relaxed up to 6 Å on each side of the interface, and the same atoms of each slab alone, for up to three pairs of endings. The values are those of the pair with the highest work of separation less the cost of its two cuts, which is the potential's less what the bare slabs gain in DFT.", "check_against_measurements": {"summary": "The works were compared with published values for 30 pairs. The 6 pairs of solid elements, whose values rest on estimated surface energies, were 0.27 J/m² off (root mean square), but the 24 of a metal on a carbide, nitride or boride, mostly measured as liquid drops and then raised by 28% (the median by which the solid metals' calculated surface energies exceed their liquids' measured surface tensions), were 1.3 J/m² too high on average, and their differences hardly beat predicting none (1.15 against 1.26 J/m²). The work functions of 41 faces, nearly all of elements, were 0.31 eV off, and 0.11 eV too low on average. Works between other compounds, and the distance, are unchecked. About a fifth of the library was added after this comparison: most of its magnets, ordered alloys and semimetals, every crystal of over 24 atoms, and those with Pr, Nd or a noble gas.", "properties": {"work of separation": {"bar": "missed, with an error in a change of 1.18 J/m², against a bar of 0.45 and 1.44 for predicting no change", "least_change_taken_as_resolved": "1.45 J/m²"}, "contact potential": {"bar": "missed, with an error in a change of 0.41 eV, against a bar of 0.30 and 0.82 for predicting no change", "least_change_taken_as_resolved": "0.45 eV"}}}, "warnings": ["Nothing tests how far the two crystals would react in time, or whether this interface could be grown. Other faces, endings or oxygen contents can give very different values."], "caution": "Some of these results are doubtful; see the notes after them.", "substrate": {"formula": "PtCoO2", "space_group": "R-3m", "lattice_lengths_A": [2.815, 2.815, 17.819], "face": "(01-12)", "cells_in_the_ending": 1, "outer_planes_before_relaxing": "O, PtCo at 0.5 Å, O at 1.1 Å, O at 2.4 Å", "on_the_relaxed_bare_face": "each element's outermost atom lies at a depth of 0.0 Å for O, 0.5 Å for Co and 0.6 Å for Pt", "bare_work_function_eV": 5.01}, "film": {"formula": "TaAs", "space_group": "I4_1md", "lattice_lengths_A": [3.437, 3.437, 11.67], "face": "(103)", "cells_in_the_ending": 1, "outer_planes_before_relaxing": "As, TaAs at 0.6 Å, Ta at 1.3 Å, As at 2.6 Å", "on_the_relaxed_bare_face": "each element's outermost atom lies at a depth of 0.0 Å for As and 0.9 Å for Ta", "note": "The lattice lengths are the unstrained crystal's, and the bare levels the strained film's.", "bare_work_function_eV": 4.85}, "fit": "4 cells of TaAs(103) on 6 of PtCoO₂(01-12), with [010] along [20-2-1], in 104.0 Å² and 200 atoms; the film is strained by −0.6% and −2.2% in the plane and +1.1% along its normal", "values": {"work_of_separation_J_per_m2": 1.58, "shortest_distance_across_A": 1.87, "contact_potential_eV": -0.17}, "standard_errors": {}, "definitions": {"work_of_separation_J_per_m2": "The energy to part the interface into two relaxed slabs, with the film still strained.", "shortest_distance_across_A": "The shortest distance between an atom of the substrate and one of the film.", "contact_potential_eV": "The film's work function less the substrate's, on the bare faces that join."}, "search": ["the learned potential PET-MAD, with D3's dispersion, relaxed 32 placings, and has a work of separation of 1.77 J/m² for this one", "PtCoO₂ ends, before relaxing and in one cell of its face, in O, PtCo at 0.5 Å, O at 1.1 Å, O at 2.4 Å", "TaAs ends, before relaxing and in one cell of its face, in As, TaAs at 0.6 Å, Ta at 1.3 Å, As at 2.6 Å"], "other_endings": [], "bonding": "shortest distance across 1.87 Å (As–O, the film's atom first); contacts within 1.17 times their covalent radii and 0.7 Å of both atoms' shortest: As–O 1.0 per nm² at 1.87 Å, Ta–O 1.9 per nm² at 2.10–2.18 Å, As–Co 2.9 per nm² at 2.33–2.67 Å, As–Pt 5.8 per nm² at 2.46–2.92 Å, Ta–Co 1.9 per nm² at 2.61–2.84 Å, Ta–Pt 1.9 per nm² at 2.69–3.40 Å", "structure": {"cell_A": [[2.815, 6.158, 0.0], [-14.077, 6.158, 0.0], [0.0, 0.0, 38.4]], "symbols": "O Co Pt O O Co Pt O O Co Pt O O Co Pt O O Co Pt O O Co Pt O O Co Pt O O Co Pt O O Co Pt O O Co Pt O O Co Pt O O Co Pt O O Co Pt O O Co Pt O O Co Pt O O Co Pt O O Co Pt O O Co Pt O O Co Pt O O Co Pt O O Co Pt O O Co Pt O O Co Pt O O Co Pt O O Co Pt O O Co Pt O O Co Pt O O Co Pt O O Co Pt O O Co Pt O Ta Ta As As Ta Ta As As Ta Ta As As Ta Ta As As Ta Ta As As Ta Ta As As Ta Ta As As Ta Ta As As Ta Ta As As Ta Ta As As Ta Ta As As Ta Ta As As Ta Ta As As Ta Ta As As Ta Ta As As Ta Ta As As Ta Ta As As Ta Ta As As Ta Ta As As Ta Ta As As", "substrate_atoms": 120, "positions_from_the_learned_potential_A": [[-9.85, 8.57, 7.44], [-11.26, 9.65, 7.95], [-9.85, 6.69, 8.0], [-9.85, 10.88, 8.41], [-11.26, 9.25, 9.76], [-9.85, 10.4, 10.26], [-11.26, 7.31, 10.3], [-11.26, 11.53, 10.8], [-9.85, 9.89, 12.09], [-11.26, 11.03, 12.61], [-9.85, 7.95, 12.61], [-12.66, 6.01, 13.14], [-11.25, 10.51, 14.42], [-9.85, 11.65, 14.97], [-11.27, 8.58, 14.95], [-11.28, 6.65, 15.52], [-9.86, 11.12, 16.83], [-11.3, 6.13, 17.4], [-9.88, 9.15, 17.3], [-9.86, 7.21, 17.82], [-7.04, 8.57, 7.44], [-8.44, 9.65, 7.95], [-7.04, 6.69, 8.0], [-9.85, 4.72, 8.41], [-8.45, 9.25, 9.76], [-7.04, 10.4, 10.26], [-8.45, 7.31, 10.3], [-11.26, 5.38, 10.8], [-7.04, 9.89, 12.09], [-8.45, 11.03, 12.61], [-7.04, 7.95, 12.61], [-9.85, 6.02, 13.14], [-8.44, 10.52, 14.43], [-9.87, 5.52, 14.96], [-8.44, 8.59, 14.96], [-8.45, 6.66, 15.48], [-9.92, 5.02, 16.77], [-8.49, 6.1, 17.31], [-7.1, 9.27, 17.29], [-7.09, 7.3, 17.79], [-4.22, 8.57, 7.44], [-5.63, 9.65, 7.95], [-4.22, 6.69, 8.0], [-7.04, 4.72, 8.41], [-5.63, 9.25, 9.76], [-7.04, 4.24, 10.26], [-5.63, 7.31, 10.3], [-8.45, 5.38, 10.8], [-7.04, 3.73, 12.09], [-8.45, 4.87, 12.61], [-4.22, 7.95, 12.61], [-7.04, 6.02, 13.13], [-8.44, 4.39, 14.43], [-7.02, 5.54, 14.95], [-5.62, 8.61, 14.94], [-5.62, 6.7, 15.46], [-6.99, 5.03, 16.76], [-5.62, 6.13, 17.39], [-6.98, 3.11, 17.34], [-4.22, 7.33, 18.0], [-4.22, 2.41, 7.44], [-5.63, 3.49, 7.95], [-1.41, 6.69, 8.0], [-4.22, 4.72, 8.41], [-5.63, 3.09, 9.76], [-4.22, 4.24, 10.26], [-2.82, 7.31, 10.3], [-5.63, 5.38, 10.8], [-4.22, 3.73, 12.09], [-5.63, 4.87, 12.61], [-1.41, 7.95, 12.61], [-4.22, 6.02, 13.14], [-5.62, 4.39, 14.44], [-4.22, 5.54, 14.98], [-2.81, 8.62, 14.97], [-2.82, 6.69, 15.49], [-4.19, 5.07, 16.83], [-2.78, 6.23, 17.33], [-4.16, 3.12, 17.31], [-1.35, 7.35, 17.76], [-12.67, 8.57, 7.44], [0.0, 3.49, 7.95], [-12.67, 6.69, 8.0], [1.41, 4.72, 8.41], [0.0, 3.09, 9.76], [1.41, 4.24, 10.26], [-0.0, 1.15, 10.3], [0.0, 5.38, 10.8], [1.41, 3.73, 12.09], [-0.0, 4.87, 12.61], [-12.67, 7.95, 12.61], [1.41, 6.02, 13.12], [-0.0, 4.37, 14.42], [1.41, 5.51, 14.93], [0.03, 2.42, 14.88], [0.02, 0.49, 15.4], [1.43, 4.98, 16.75], [-11.25, 12.29, 17.28], [-12.65, 9.21, 17.34], [-12.74, 7.25, 18.01], [-1.41, 2.41, 7.44], [-2.81, 3.49, 7.95], [1.41, 6.69, 8.0], [-1.41, 4.72, 8.41], [-2.81, 3.09, 9.76], [-1.41, 4.24, 10.26], [-0.0, 7.31, 10.3], [-2.81, 5.38, 10.8], [-1.41, 3.73, 12.09], [-2.82, 4.87, 12.61], [-1.41, 1.79, 12.61], [-1.41, 6.02, 13.13], [-2.82, 4.38, 14.43], [-1.41, 5.53, 14.95], [-2.82, 2.44, 14.9], [-0.0, 6.67, 15.4], [-1.41, 5.06, 16.79], [0.04, 6.2, 17.27], [-1.39, 3.07, 17.12], [-1.36, 1.15, 17.56], [-0.75, 2.76, 30.52], [-11.65, 7.49, 30.18], [-3.14, 1.99, 30.96], [0.08, 0.53, 29.73], [-2.66, 3.61, 28.72], [0.25, 2.31, 27.79], [-11.4, 7.43, 27.73], [-2.18, 1.54, 27.14], [-12.56, 6.09, 25.85], [-1.84, 3.23, 25.17], [0.54, 2.23, 25.19], [-10.56, 7.06, 24.5], [-0.53, 0.86, 23.26], [-11.63, 5.71, 22.51], [-1.51, 3.15, 22.66], [-12.62, 7.99, 21.86], [-2.61, 1.8, 20.8], [-13.77, 6.68, 19.84], [-11.37, 5.53, 19.85], [-0.66, 2.88, 19.42], [-8.49, 4.3, 30.52], [-5.31, 2.87, 30.18], [-8.07, 9.69, 30.96], [-4.85, 8.23, 29.73], [-10.4, 5.15, 28.72], [-7.49, 3.85, 27.79], [-5.07, 2.81, 27.73], [-7.11, 9.24, 27.14], [-3.41, 7.63, 25.85], [-9.58, 4.77, 25.17], [-7.2, 3.76, 25.19], [-4.23, 2.44, 24.5], [-5.48, 8.54, 23.26], [-2.5, 7.21, 22.59], [-9.27, 4.68, 22.58], [-6.28, 3.32, 21.96], [-7.55, 9.47, 20.65], [-4.44, 8.17, 19.92], [-2.11, 7.15, 20.01], [-8.43, 4.28, 19.22], [0.66, 5.84, 30.52], [-10.24, 10.57, 30.18], [-1.73, 5.07, 30.96], [1.48, 3.61, 29.73], [-1.25, 6.68, 28.72], [1.66, 5.39, 27.79], [-9.99, 10.51, 27.73], [-0.78, 4.62, 27.14], [-11.15, 9.17, 25.85], [-0.43, 6.31, 25.17], [1.95, 5.3, 25.19], [-9.15, 10.14, 24.5], [0.89, 3.94, 23.26], [-10.24, 8.78, 22.54], [-0.1, 6.22, 22.66], [-11.21, 11.09, 21.86], [-1.31, 4.89, 20.81], [-12.29, 9.71, 19.94], [-9.9, 8.76, 19.88], [0.68, 5.79, 19.43], [-7.08, 7.38, 30.52], [-3.91, 5.95, 30.18], [-9.48, 6.61, 30.96], [-6.26, 5.15, 29.73], [-9.0, 8.22, 28.72], [-6.08, 6.93, 27.79], [-3.66, 5.89, 27.73], [-8.52, 6.16, 27.14], [-4.82, 4.56, 25.85], [-8.17, 7.85, 25.17], [-5.79, 6.84, 25.19], [-2.82, 5.52, 24.5], [-6.88, 5.46, 23.25], [-3.9, 4.13, 22.54], [-7.88, 7.76, 22.6], [-4.87, 6.4, 21.86], [-9.04, 6.42, 20.67], [-5.96, 4.89, 19.96], [-3.58, 4.0, 19.79], [-6.82, 7.23, 19.65]], "relaxed_positions_A": [[-9.85, 8.57, 7.44], [-11.26, 9.65, 7.95], [-9.85, 6.69, 8.0], [-9.85, 10.88, 8.41], [-11.26, 9.25, 9.76], [-9.85, 10.4, 10.26], [-11.26, 7.31, 10.3], [-11.26, 11.53, 10.8], [-9.85, 9.89, 12.09], [-11.26, 11.03, 12.61], [-9.85, 7.95, 12.61], [-12.67, 6.02, 13.14], [-11.26, 10.5, 14.42], [-9.85, 11.65, 14.98], [-11.28, 8.56, 14.94], [-11.29, 6.65, 15.52], [-9.86, 11.11, 16.82], [-11.29, 6.13, 17.41], [-9.88, 9.13, 17.25], [-9.86, 7.22, 17.8], [-7.04, 8.57, 7.44], [-8.44, 9.65, 7.95], [-7.04, 6.69, 8.0], [-9.85, 4.72, 8.41], [-8.45, 9.25, 9.76], [-7.04, 10.4, 10.26], [-8.45, 7.31, 10.3], [-11.26, 5.38, 10.8], [-7.04, 9.89, 12.09], [-8.45, 11.03, 12.61], [-7.04, 7.95, 12.61], [-9.85, 6.02, 13.14], [-8.44, 10.51, 14.43], [-9.87, 5.52, 14.96], [-8.44, 8.58, 14.94], [-8.45, 6.66, 15.48], [-9.91, 5.01, 16.77], [-8.49, 6.1, 17.33], [-7.11, 9.26, 17.28], [-7.1, 7.3, 17.8], [-4.22, 8.57, 7.44], [-5.63, 9.65, 7.95], [-4.22, 6.69, 8.0], [-7.04, 4.72, 8.41], [-5.63, 9.25, 9.76], [-7.04, 4.24, 10.26], [-5.63, 7.31, 10.3], [-8.45, 5.38, 10.8], [-7.04, 3.73, 12.09], [-8.45, 4.87, 12.61], [-4.22, 7.95, 12.61], [-7.04, 6.02, 13.13], [-8.45, 4.38, 14.43], [-7.02, 5.54, 14.96], [-5.62, 8.6, 14.93], [-5.62, 6.69, 15.46], [-6.99, 5.03, 16.76], [-5.62, 6.13, 17.43], [-6.98, 3.12, 17.32], [-4.21, 7.35, 17.96], [-4.22, 2.41, 7.44], [-5.63, 3.49, 7.95], [-1.41, 6.69, 8.0], [-4.22, 4.72, 8.41], [-5.63, 3.09, 9.76], [-4.22, 4.24, 10.26], [-2.82, 7.31, 10.3], [-5.63, 5.38, 10.8], [-4.22, 3.73, 12.09], [-5.63, 4.87, 12.61], [-1.41, 7.95, 12.61], [-4.22, 6.02, 13.14], [-5.63, 4.38, 14.44], [-4.22, 5.54, 14.99], [-2.83, 8.61, 14.97], [-2.82, 6.68, 15.5], [-4.2, 5.07, 16.83], [-2.76, 6.23, 17.34], [-4.16, 3.1, 17.25], [-1.33, 7.34, 17.74], [-12.67, 8.57, 7.44], [0.0, 3.49, 7.95], [-12.67, 6.69, 8.0], [1.41, 4.72, 8.41], [0.0, 3.09, 9.76], [1.41, 4.24, 10.26], [-0.0, 1.15, 10.3], [0.0, 5.38, 10.8], [1.41, 3.73, 12.09], [0.0, 4.87, 12.61], [-12.67, 7.95, 12.61], [1.41, 6.02, 13.12], [-0.0, 4.36, 14.42], [1.42, 5.5, 14.93], [0.02, 2.41, 14.88], [0.02, 0.49, 15.42], [1.43, 4.96, 16.74], [-11.25, 12.26, 17.34], [-12.67, 9.2, 17.33], [-12.74, 7.25, 18.0], [-1.41, 2.41, 7.44], [-2.81, 3.49, 7.95], [1.41, 6.69, 8.0], [-1.41, 4.72, 8.41], [-2.81, 3.09, 9.76], [-1.41, 4.24, 10.26], [-0.0, 7.31, 10.3], [-2.81, 5.38, 10.8], [-1.41, 3.73, 12.09], [-2.82, 4.87, 12.61], [-1.41, 1.79, 12.61], [-1.41, 6.02, 13.13], [-2.82, 4.38, 14.43], [-1.41, 5.52, 14.96], [-2.82, 2.43, 14.9], [0.0, 6.66, 15.4], [-1.4, 5.04, 16.79], [0.05, 6.19, 17.26], [-1.38, 3.06, 17.13], [-1.36, 1.15, 17.54], [-0.72, 2.76, 30.55], [-11.62, 7.5, 30.21], [-3.11, 1.99, 30.98], [0.11, 0.54, 29.76], [-2.63, 3.61, 28.75], [0.28, 2.31, 27.82], [-11.37, 7.44, 27.76], [-2.15, 1.54, 27.16], [-12.53, 6.1, 25.88], [-1.81, 3.23, 25.19], [0.57, 2.23, 25.21], [-10.53, 7.06, 24.53], [-0.49, 0.87, 23.26], [-11.6, 5.71, 22.53], [-1.48, 3.16, 22.67], [-12.58, 8.0, 21.86], [-2.54, 1.79, 20.81], [-13.72, 6.65, 19.86], [-11.33, 5.54, 19.84], [-0.6, 2.85, 19.44], [-8.46, 4.3, 30.55], [-5.28, 2.88, 30.21], [-8.04, 9.69, 30.98], [-4.82, 8.24, 29.76], [-10.37, 5.15, 28.75], [-7.46, 3.85, 27.82], [-5.04, 2.82, 27.76], [-7.08, 9.24, 27.16], [-3.38, 7.64, 25.88], [-9.55, 4.77, 25.19], [-7.17, 3.77, 25.21], [-4.2, 2.44, 24.53], [-5.44, 8.53, 23.27], [-2.47, 7.2, 22.61], [-9.24, 4.67, 22.59], [-6.25, 3.32, 21.95], [-7.53, 9.47, 20.64], [-4.38, 8.15, 19.89], [-2.06, 7.18, 20.01], [-8.36, 4.27, 19.27], [0.69, 5.84, 30.55], [-10.21, 10.58, 30.21], [-1.7, 5.07, 30.98], [1.51, 3.62, 29.76], [-1.22, 6.69, 28.75], [1.69, 5.39, 27.82], [-9.96, 10.52, 27.76], [-0.75, 4.62, 27.16], [-11.12, 9.18, 25.88], [-0.4, 6.31, 25.19], [1.98, 5.31, 25.21], [-9.12, 10.14, 24.53], [0.92, 3.93, 23.28], [-10.2, 8.79, 22.57], [-0.08, 6.22, 22.67], [-11.18, 11.09, 21.88], [-1.26, 4.89, 20.79], [-12.24, 9.72, 19.93], [-9.88, 8.73, 19.92], [0.74, 5.8, 19.45], [-7.05, 7.38, 30.55], [-3.88, 5.96, 30.21], [-9.45, 6.61, 30.98], [-6.23, 5.16, 29.76], [-8.97, 8.23, 28.75], [-6.06, 6.93, 27.82], [-3.63, 5.9, 27.76], [-8.49, 6.16, 27.16], [-4.79, 4.56, 25.88], [-8.14, 7.85, 25.19], [-5.76, 6.85, 25.21], [-2.79, 5.52, 24.53], [-6.84, 5.47, 23.25], [-3.87, 4.13, 22.55], [-7.85, 7.77, 22.61], [-4.83, 6.41, 21.86], [-9.0, 6.4, 20.67], [-5.92, 4.9, 19.96], [-3.55, 4.0, 19.81], [-6.77, 7.22, 19.64]], "largest_force_eV_per_A": 0.069}, "notes_on_the_results": {"warnings": ["TaAs has few states at its Fermi level, which its faces, strain or doping can therefore move, and it's calculated without spin–orbit coupling."]}, "run_times": ["structure search with the learned potential PET-MAD and D3 (200 atoms): 270 s on 16 vCPUs (Intel Xeon).", "r²SCAN+rVV10 relaxation of a slab in our DFT code, 3 runs (80 to 200 atoms): 294 to 2,556 s each on 16 vCPUs (Intel Xeon).", "r²SCAN+rVV10 single point of a slab in our DFT code (200 atoms): 525 s on 60 vCPUs (AMD EPYC).", "r²SCAN+rVV10 single point of a slab in our DFT code, 2 runs (80 to 120 atoms): 266 to 504 s each on 16 vCPUs (Intel Xeon)."]}